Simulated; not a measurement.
{"formula": "C6H4CdN4S2", "space_group": "P2_1/m", "property": "refractive index and optical absorption", "method": {"name": "r²SCAN+rVV10 by independent particles, moved to HSE06's gap, without excitons, local fields, phonons or spin–orbit coupling", "program": "dft", "known_error": "In our tests on 54 crystals with direct gaps over 1.2 eV, it missed the refractive index measured below the gap by 3% on average, while Abbe numbers were about a quarter too high, and absorption near the edge was often only half the measured."}, "notes": ["Local fields would lower the index and the absorption most for light polarised perpendicular to its layers. In our tests on four layered semiconductors, that index less the one within the layers was 0.2 to 0.6 too high, so a large birefringence may be half the real one, and a small one many times too small or of the wrong sign.", "The onsets share the error of HSE06's gap. In our tests on 150 semiconductors to which it gave 1 to 4 eV, HSE06 missed the measured gap by 0.3 eV on average, and was up to about 1 eV too narrow in ionic ones.", "Coordinates of k are in the reciprocal axes of the conventional cell.", "The remaining notes are on the crystal's structure and ground state.", "The gap in r²SCAN+rVV10 is typically 20 to 30% too narrow, by our tests."], "values": {"refractive_index_at_long_wavelengths": 1.86, "electronic_permittivity": 3.5, "refractive_index_at_589_nm": 1.91, "refractive_index_at_589_nm_by_polarisation": {"at 18° from c": 1.7, "along b": 1.82, "at 33° from a": 2.22}, "birefringence_at_long_wavelengths": 0.486, "birefringence_at_589_nm": 0.525, "abbe_number": 22, "onset_of_direct_absorption_at_1_per_μm_eV": 3.73, "onset_above_band_gap_eV": 0.12, "onset_of_direct_absorption_at_10_per_μm_eV": 4.22, "direct_absorption_at_589_nm_per_μm": 0, "efficiency_of_an_ideal_solar_cell_0.5_μm_thick_by_direct_absorption_percent": 0.5}, "structure": {"cell": {"a": 5.562, "b": 12.391, "c": 6.89, "beta": 104.61}, "sites": [["Cd", "2a", 0, 0, 0], ["C", "2e", 0.1017, 0.25, 0.1157], ["C", "2e", 0.5405, 0.25, 0.3883], ["C", "4f", 0.4214, 0.1548, 0.315], ["C", "4f", 0.4382, 0.0963, 0.8096], ["N", "4f", 0.2019, 0.1548, 0.1788], ["N", "4f", 0.3515, 0.6007, 0.1022], ["H", "2e", 0.718, 0.25, 0.4985], ["H", "2e", 0.9246, 0.25, 0.0045], ["H", "4f", 0.5026, 0.0769, 0.3641], ["S", "4f", 0.1488, 0.0874, 0.6842]], "relaxed_in": "r²SCAN+rVV10", "starting_structure": "a measured one from the Crystallography Open Database"}, "ground_state": {"method": "r²SCAN+rVV10", "program": "dft", "energy_above_hull_meV_per_atom": 255, "magnetic_order": "none"}, "notes_on_the_results": {"notes": ["Every transition is moved up by 0.85 eV, which makes the least direct gap 3.69 eV, as in HSE06. The band gap in HSE06 is 3.61 eV, and without phonons nothing is absorbed between the two.", "The transition across r²SCAN+rVV10's least direct gap, at a point near k = (0.09, 0, 0.07), is weak: its Kane energy 2|p|²/m is 0.07 eV, as a mean over polarisations. The first transition at that point whose mean Kane energy is 1 eV or more lies 2.23 eV higher.", "Some polarisation reaches 1 per μm at 3.69 eV, and at 3.82 eV all of them do, a spread of 0.13 eV. The first polarisation lies at 3° from c and the last nearly perpendicular to the bc plane, 90° apart.", "Up to 11 eV, the mean ε₂, smoothed, has peaks of 0.85 at 4.1 eV and 7.8 at 6.1 eV.", "The mean indices, the absorption, its onsets and the efficiency are from n and k averaged over the three principal polarisations, whose permittivities are the eigenvalues of the complex tensor. The electronic permittivity is the mean of those eigenvalues in the static limit, and so needn't be the mean index squared.", "The remaining notes are on the crystal's structure and ground state.", "Its volume ends 5% smaller than in the measured structure from which it began. The calculation leaves out thermal and zero-point expansion."]}, "run_times": {"this_property": ["HSE06 single point with band energies (34 atoms, 24 k-points, bands at 6 k-points): 43 s on 16 vCPUs (AMD EPYC).", "r²SCAN+rVV10 single point with independent-particle optics, 2 runs (34 atoms, 40 k-points): 22 s (1 k-point for the optics, 53 empty bands) and 6.4 min (100 empty bands) on 16 vCPUs (AMD EPYC).", "Together these used 2.0 vCPU-hours."]}}